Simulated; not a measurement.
{"material": "amorphous Hf₆₅Si₃₀Zr₅ oxide", "family": "amorphous high-κ oxides", "design": {"base": "Hf", "second": "Zr", "second_percent": 5, "third": "Si", "third_percent": 30, "fourth": null, "fourth_percent": 0, "nitrogen": 0}, "nominal_atomic_percent": {"Hf": 21.67, "O": 66.67, "Si": 10.0, "Zr": 1.67}, "method": "One cell of this glass, which learned potentials quenched from the melt and DFT then relaxed. One cell's values scatter about the glass's. Springs kept the hot anions from pairing. So fast a quench leaves more disorder than a real glass has, and the composition may really crystallise or unmix. VASP then calculated the cells in r²SCAN+rVV10 at one k-point, without spin. A cell counts as relaxed if no force is over 0.15 eV/Å. A learned potential proposes how the ions follow a strain or a field, and directions in which it slides are pinned. That can leave one cell's modulus a fifth too high. The moduli are Voigt's averages, an upper bound. Neighbours are counted within 1.32 times the cation's usual distance to its three nearest anions, and their means are over the cations. The mean bond length averages each kind of bond's median. The formation energy is from the elements' crystals and molecules, whose runs had their own cutoff and k-meshes, with no correction. The electrons' responses are plain r²SCAN's. The spectrum is of independent electrons on a finer mesh, with the empty bands raised by HSE06's shift. Tauc's line is fitted where α is 30,000 to 200,000 per cm, and no gap is given where it ends well below the cells' lowest transitions. The index is at 633 nm, from ε∞ in a finite field, with that spectrum's dispersion.", "check_against_measurements": {"summary": "Against measurements on dense films and bulk glasses of oxides and oxynitrides, this method's mean error, and its root-mean-square error in a change, were: density 1% low and 5% (45 cases); Young's modulus 18% low and 21% (29 cases); index 1% high and 3% (34 cases); dielectric constant κ 3% low and 37% (76 cases); Tauc gap 13% low and 23% (31 cases, and 1 with no value). Over amorphous materials of all sorts, they were 1% high and 2% for 50 bond lengths, and 1% high and 13% for 53 coordination numbers. No formation energy or thermal conductivity was compared.", "properties": {"density": {"bar": "met", "least_change_taken_as_resolved": "12%"}, "Young's modulus": {"bar": "missed, with an error in a change of 21% (23% among films), against a bar of 11% and 64% for predicting no change", "least_change_taken_as_resolved": "26%"}, "refractive index": {"bar": "missed, with an error in a change of 4.1% among films, against a bar of 3.5% and 19% for predicting no change", "least_change_taken_as_resolved": "7%"}, "dielectric constant κ": {"bar": "missed, with an error in a change of 37% (45% among films), against a bar of 15% and 90% for predicting no change", "least_change_taken_as_resolved": "57%"}, "Tauc gap": {"bar": "missed, with an error in a change of 23%, against a bar of 9% and 39% for predicting no change", "least_change_taken_as_resolved": "26%"}, "mean bond length": {"bar": "missed, with an error in a change of 2.7% among films, against a bar of 2% and 22% for predicting no change", "least_change_taken_as_resolved": "4%"}, "mean coordination number": {"bar": "missed, with an error in a change of 13% (15% among films), against a bar of 10% and 69% for predicting no change", "least_change_taken_as_resolved": "17%"}}}, "atoms_in_the_cell": {"Hf": 21, "O": 66, "Si": 10, "Zr": 2}, "density_g_per_cm3": 7.323, "youngs_modulus_gpa": 130.528, "mean_coordination": 5.848, "mean_bond_length_angstrom": 2.011, "formation_energy_ev_per_atom": -3.464, "static_dielectric_constant": 14.203, "refractive_index": 1.959, "tauc_gap_ev": 5.594, "bulk_modulus_gpa": 103.632, "shear_modulus_gpa": 50.589, "electronic_dielectric_constant": 3.742, "hse06_gap_between_levels_at_gamma_ev": 5.194, "failures": [], "structure_from_the_learned_potential": {"cubic_cell_side_angstrom": 10.627, "positions_angstrom": {"Hf": [[6.291, 4.395, 0.903], [6.78, 0.736, 9.21], [2.647, 3.179, 5.854], [0.803, 9.894, 8.534], [0.07, 0.851, 3.986], [4.282, 2.849, 8.548], [1.836, 8.156, 3.759], [1.431, 7.297, 0.462], [8.948, 8.949, 3.941], [4.623, 5.571, 5.635], [1.799, 0.962, 0.656], [3.12, 4.127, 2.382], [9.154, 6.702, 1.626], [3.916, 9.402, 9.887], [2.862, 10.394, 6.227], [1.19, 6.747, 6.647], [6.051, 0.427, 5.111], [10.531, 4.806, 4.515], [4.955, 1.361, 1.242], [5.857, 8.221, 7.384], [9.84, 2.641, 9.326]], "O": [[3.019, 9.952, 4.025], [3.842, 7.366, 10.067], [3.967, 6.952, 4.116], [1.977, 1.458, 4.623], [5.065, 0.692, 3.185], [6.646, 2.278, 0.394], [9.946, 4.974, 2.322], [4.504, 3.861, 6.797], [0.246, 9.411, 4.226], [2.88, 2.546, 10.076], [7.088, 4.971, 7.143], [3.115, 1.857, 2.413], [4.505, 6.702, 7.661], [8.54, 0.949, 10.144], [0.723, 3.927, 9.223], [7.144, 0.322, 7.042], [7.21, 3.278, 2.566], [8.109, 8.501, 1.971], [6.153, 7.112, 5.753], [2.162, 5.252, 0.672], [2.999, 1.846, 7.389], [5.841, 4.533, 9.531], [1.907, 6.788, 8.624], [9.901, 2.51, 3.104], [9.245, 10.04, 7.917], [4.179, 1.276, 5.262], [7.473, 5.9, 1.035], [9.945, 5.928, 6.272], [1.268, 3.981, 3.154], [5.818, 9.4, 9.116], [9.096, 0.374, 5.31], [8.957, 0.154, 2.813], [2.923, 9.771, 8.225], [0.567, 0.939, 9.651], [6.576, 10.534, 1.252], [4.715, 5.623, 1.961], [0.824, 0.445, 2.18], [9.273, 1.973, 7.514], [10.543, 8.06, 7.858], [3.279, 4.699, 9.143], [3.557, 10.519, 0.871], [6.271, 4.893, 4.529], [9.567, 2.966, 0.763], [0.712, 3.517, 5.741], [2.612, 5.356, 6.326], [4.563, 3.341, 1.223], [6.863, 9.579, 3.879], [4.97, 9.68, 6.316], [8.58, 4.239, 4.761], [2.167, 8.378, 5.928], [4.835, 1.018, 9.68], [1.679, 9.225, 10.363], [6.865, 2.204, 4.907], [8.652, 8.35, 5.886], [5.448, 8.226, 2.071], [10.235, 6.836, 10.607], [7.729, 7.759, 8.082], [1.069, 6.483, 4.516], [3.71, 4.08, 4.274], [2.93, 7.661, 2.005], [0.979, 0.077, 6.778], [1.289, 3.034, 0.995], [8.801, 6.88, 3.822], [8.386, 3.974, 9.232], [6.392, 2.511, 8.217], [0.446, 7.756, 2.192]], "Si": [[7.192, 3.595, 4.18], [7.004, 4.07, 8.451], [3.438, 0.91, 3.759], [3.433, 6.323, 8.857], [9.027, 8.446, 7.457], [8.768, 0.632, 6.853], [6.688, 9.235, 2.245], [2.007, 3.979, 10.19], [0.01, 3.521, 1.997], [4.374, 7.103, 2.542]], "Zr": [[8.317, 1.563, 1.548], [7.944, 6.097, 5.652]]}}, "structure_relaxed_by_dft": {"cubic_cell_side_angstrom": 10.61, "positions_angstrom": {"Hf": [[6.279, 4.386, 0.875], [6.778, 0.728, 9.208], [2.641, 3.171, 5.851], [0.801, 9.888, 8.517], [0.069, 0.898, 4.032], [4.281, 2.836, 8.548], [1.83, 8.156, 3.768], [1.432, 7.298, 0.461], [8.97, 8.942, 3.922], [4.619, 5.553, 5.636], [1.79, 0.944, 0.655], [3.132, 4.114, 2.379], [9.132, 6.699, 1.609], [3.92, 9.406, 9.875], [2.862, 10.377, 6.222], [1.181, 6.73, 6.649], [6.037, 0.411, 5.105], [10.508, 4.788, 4.502], [4.949, 1.362, 1.239], [5.846, 8.203, 7.371], [9.824, 2.635, 9.302]], "O": [[3.029, 9.926, 4.016], [3.844, 7.362, 10.063], [3.945, 6.933, 4.117], [1.997, 1.451, 4.61], [5.071, 0.674, 3.18], [6.637, 2.268, 0.363], [9.928, 4.977, 2.308], [4.49, 3.85, 6.8], [0.272, 9.436, 4.224], [2.876, 2.523, 10.071], [7.058, 4.96, 7.112], [3.129, 1.86, 2.408], [4.495, 6.687, 7.65], [8.541, 0.952, 10.131], [0.725, 3.917, 9.205], [7.115, 0.29, 7.036], [7.182, 3.259, 2.553], [8.106, 8.498, 1.957], [6.137, 7.109, 5.732], [2.163, 5.257, 0.668], [2.99, 1.833, 7.381], [5.81, 4.514, 9.492], [1.909, 6.783, 8.626], [9.888, 2.539, 3.118], [9.221, 10.018, 7.909], [4.185, 1.283, 5.254], [7.447, 5.901, 1.03], [9.928, 5.898, 6.269], [1.277, 4.002, 3.144], [5.817, 9.376, 9.098], [9.069, 0.361, 5.303], [8.958, 0.165, 2.818], [2.911, 9.762, 8.218], [0.559, 0.952, 9.623], [6.573, 10.527, 1.248], [4.712, 5.616, 1.959], [0.816, 0.506, 2.204], [9.217, 1.972, 7.502], [10.538, 8.051, 7.843], [3.273, 4.683, 9.133], [3.552, 10.499, 0.89], [6.244, 4.882, 4.512], [9.572, 2.958, 0.76], [0.679, 3.444, 5.695], [2.583, 5.317, 6.318], [4.56, 3.342, 1.199], [6.871, 9.564, 3.877], [4.95, 9.663, 6.302], [8.556, 4.242, 4.739], [2.167, 8.361, 5.934], [4.822, 0.989, 9.67], [1.676, 9.24, 10.356], [6.862, 2.193, 4.909], [8.658, 8.336, 5.867], [5.436, 8.221, 2.076], [10.224, 6.83, 10.572], [7.719, 7.714, 8.05], [1.046, 6.487, 4.524], [3.709, 4.061, 4.274], [2.916, 7.655, 2.004], [0.962, 0.081, 6.75], [1.309, 3.043, 1.002], [8.793, 6.868, 3.805], [8.353, 3.964, 9.234], [6.38, 2.491, 8.196], [0.428, 7.765, 2.195]], "Si": [[7.171, 3.582, 4.17], [6.987, 4.055, 8.42], [3.444, 0.905, 3.75], [3.436, 6.31, 8.859], [9.018, 8.421, 7.444], [8.733, 0.621, 6.844], [6.683, 9.226, 2.246], [2.006, 3.967, 10.183], [0.022, 3.528, 1.991], [4.362, 7.095, 2.543]], "Zr": [[8.314, 1.567, 1.551], [7.932, 6.098, 5.627]]}}, "run_times": ["melt and quench on the learned potential PET-MAD-S 1.6 (with VASP's single points, to correct its pressure), 6 runs (99 to 102 atoms): 4,678 to 14,401 s each on 4 vCPUs (AMD EPYC, Intel Xeon).", "r²SCAN+rVV10 relaxation in VASP, 6 runs (99 to 102 atoms): 303 to 922 s each on 16 vCPUs (AMD EPYC).", "r²SCAN response to a field in VASP, 4 runs (99 to 102 atoms): 1,074 to 2,353 s each on 16 vCPUs (AMD EPYC, Intel Xeon).", "r²SCAN+rVV10 force constants in VASP, 4 runs (99 to 102 atoms): 677 to 949 s each on 16 vCPUs (AMD EPYC, Intel Xeon).", "r²SCAN+rVV10 elastic constants in VASP, 6 runs (99 to 102 atoms): 708 to 2,292 s each on 16 vCPUs (AMD EPYC, Intel Xeon).", "HSE06 levels in VASP, 4 runs (99 to 102 atoms): 202 to 270 s each on 16 vCPUs (AMD EPYC).", "r²SCAN optical spectrum in VASP, 4 runs (99 to 102 atoms): 553 to 945 s each on 16 vCPUs (AMD EPYC, Intel Xeon)."]}